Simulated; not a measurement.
{"formula": "ScWReO8", "space_group": "P3m1", "property": "band gap", "method": {"name": "HSE06, without phonons or spin–orbit coupling, but for the values that name the coupling", "program": "dft"}, "notes": ["The change that spin–orbit coupling makes to the gap is from HSE06 made self-consistent with it.", "Coordinates of k are in the reciprocal axes of the conventional cell."], "values": {"band_gap_eV": 4.71, "gap_type": "direct", "valence_top_at": "Γ", "conduction_bottom_at": "Γ", "least_direct_gap_eV": 4.71, "band_gap_with_spin_orbit_eV": 4.65, "least_direct_gap_with_spin_orbit_eV": 4.65}, "structure": {"cell": {"a": 5.886, "c": 5.735}, "sites": [["Sc", "1a", 0, 0, 0], ["W", "1b", "1/3", "2/3", 0.2828], ["Re", "1c", "2/3", "1/3", 0.6788], ["O", "1b", "1/3", "2/3", 0.5847], ["O", "1c", "2/3", "1/3", 0.3819], ["O", "3d", 0.1672, 0.8328, 0.1837], ["O", "3d", 0.8278, 0.1722, 0.7756]], "relaxed_in": "r²SCAN+rVV10", "starting_structure": "a calculated one, made by putting other elements into a structure from the Materials Project or the Crystallography Open Database and relaxing it with the learned potential PET-OMat"}, "ground_state": {"method": "r²SCAN+rVV10", "program": "dft", "energy_above_hull_meV_per_atom": 5, "band_gap_eV": 3.66, "band_gap_with_spin_orbit_eV": 3.58, "magnetic_order": "none"}, "notes_on_the_results": {"notes": ["The valence bands are as high at a point near k = (0, 0.25, 0.19), to within 0.01 eV."], "on_the_method": {"known_error": "In our tests on 35 oxides of early transition metals to which it gave over 4 eV, HSE06's gap was always wider than the measured one, mostly an edge of absorption, by 1.0 eV on average."}}, "run_times": {"this_property": ["HSE06 single point with band energies, 2 runs (11 atoms): 10 s (3×3×3 k-mesh, bands at 1 k-point) and 25 s (48 k-points, bands at 3 k-points) on 16 vCPUs (Intel Xeon).", "HSE06+SOC single point with band energies (11 atoms, 3×3×3 k-mesh, bands at 1 k-point): 79 s on 16 vCPUs (Intel Xeon).", "Together these used 30 vCPU-minutes."]}}